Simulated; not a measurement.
{"formula": "Y3Rh2Au", "space_group": "P4/mmm", "property": "Bader charges", "method": {"name": "r²SCAN, with Bader's analysis of the density", "program": "our DFT code", "known_error": "In our tests on over 100 crystals, our DFT code's and VASP's mean charges of an element differed by 0.01 e in the median, and by about 0.3 e at most, in perchlorates, where our DFT code's match a calculation with all the electrons."}, "notes": ["A Bader charge is not an oxidation state: in a salt it's usually smaller, and in an alloy it also counts how the atoms share the space.", "Our own script averages the atoms' charges, and gives any maximum of the density on a bond between two like atoms of a non-metal or metalloid to those atoms.", "Electrons between the atoms, as in an electride, count as an atom's unless the density has a maximum there.", "The values leave out spin–orbit coupling."], "structure": {"cell": {"a": 3.441, "c": 10.641}, "sites": [["Y", "1a", 0, 0, 0], ["Y", "2g", 0, 0, 0.3202], ["Rh", "2h", 0.5, 0.5, 0.1623], ["Au", "1d", 0.5, 0.5, 0.5]], "relaxed_in": "r²SCAN", "starting_structure": "a calculated one from the Alexandria database"}, "values": {"mean_charges_e": {"Y": 1.65, "Rh": -1.71, "Au": -1.51}, "mean_basin_volumes_Å3": {"Y": 14.9, "Rh": 26.3, "Au": 28.7}}, "ground_state": {"method": "r²SCAN", "program": "our DFT code", "energy_above_hull_meV_per_atom": 18, "magnetic_order": "none"}, "run_times": {"this_property": ["Our DFT code, r²SCAN single point with Bader charges (6 atoms, 726 k-points): 16 s on 4 vCPUs (AMD EPYC)."]}}